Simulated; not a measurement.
{"material": "amorphous In₆₅Zn₃₅ oxide", "nominal_atomic_percent": {"In": 27.96, "O": 56.99, "Zn": 15.05}, "how_its_cells_were_made": "The learned potential PET-MAD-S 1.6 cooled 6 melts of about 100 atoms (starting temperature 3100 to 3600 K) at 68 to 80 K/ps, with its pressure corrected to DFT's, to 45% of their starting temperature, and then to 300 K in a few ps. VASP, in r²SCAN+rVV10 without spin, then relaxed each glass's atoms and volume at 0 K. Springs kept the hot anions from pairing. So fast a quench leaves more disorder than a real glass has, and the composition may really crystallise or unmix.", "cell": "Number 3 of 6. One cell's values scatter about the glass's.", "atoms_in_the_cell": {"In": 28, "O": 57, "Zn": 15}, "structure": {"method": "A learned potential's quench, last relaxed in r²SCAN+rVV10 by our DFT code.", "cubic_cell_side_angstrom": 10.84, "positions_angstrom": {"In": [[9.03, 2.89, 0.85], [4.23, 0.21, 3.16], [8.27, 6.53, 0.74], [10.39, 8.64, 6.1], [3.02, 6.77, 8.5], [6.76, 9.02, 1.76], [1.54, 1.76, 0.54], [6.65, 4.53, 9.4], [0.76, 3.55, 8.67], [8.29, 1.21, 8.48], [10.17, 1.03, 5.77], [10.61, 6.54, 8.89], [2.55, 2.64, 5.77], [3.35, 9.75, 10.65], [0.83, 0.23, 8.43], [9.5, 10.47, 0.6], [8.65, 4.17, 6.78], [4.38, 7.24, 1.77], [5.98, 3.71, 2.19], [0.95, 10.77, 3.07], [5.76, 7.67, 9.58], [4.22, 1.97, 8.51], [3.47, 4.35, 10.64], [5.13, 5.08, 5.88], [7.49, 7.21, 6.79], [1.47, 5.72, 6.1], [5.8, 1.95, 5.63], [4.4, 8.13, 4.97]], "O": [[5.5, 1.53, 1.94], [4.68, 5.8, 9.5], [6.45, 0.36, 4.53], [3.58, 6.43, 6.41], [8.66, 2.51, 5.5], [3.86, 1.37, 4.79], [1.78, 5.44, 9.77], [6.82, 5.26, 7.24], [3.94, 8.6, 8.87], [7.49, 4.46, 0.66], [8.22, 10.28, 2.37], [2.42, 9.54, 4.13], [0.43, 7.11, 4.9], [9.72, 10.51, 9.36], [7.84, 2.7, 2.58], [10.11, 4.16, 2.53], [3.51, 6.8, 3.62], [2.65, 0.39, 1.8], [1.14, 6.26, 2.36], [8.18, 8.73, 0.12], [10.32, 6.52, 0.06], [4.58, 3.25, 6.77], [1.55, 10.75, 10.26], [5.23, 8.76, 0.41], [7.47, 6.46, 9.62], [6.08, 6.88, 5.18], [2.52, 2.67, 9.73], [7.93, 1.25, 10.7], [10.57, 1.25, 1.59], [6.5, 6.91, 2.07], [9.02, 7.11, 2.66], [4.45, 9.69, 6.21], [2.08, 4.07, 7.19], [1.21, 7.33, 7.62], [8.75, 10.73, 6.87], [10.4, 4.98, 7.54], [5.24, 3.11, 10.08], [8.12, 3.27, 8.6], [4.36, 4.99, 1.62], [5.07, 9.13, 3.08], [8.73, 5.37, 4.91], [8.35, 8.36, 5.2], [5.85, 3.8, 4.33], [0.92, 1.69, 4.49], [1.94, 4.31, 4.49], [10.24, 10.16, 4.42], [10.72, 3.34, 10.57], [2.7, 7.96, 0.7], [4.71, 0.29, 9.77], [6.16, 1.08, 7.61], [1.99, 3.58, 1.59], [0.82, 10.17, 6.61], [2.64, 1.11, 7.36], [10.57, 1.9, 7.75], [6.74, 8.78, 8.05], [9.33, 7.77, 7.75], [0.02, 9.26, 1.81]], "Zn": [[8.49, 9.05, 9.0], [7.25, 0.98, 2.93], [7.55, 10.1, 5.54], [5.95, 1.33, 0.03], [9.41, 8.9, 3.23], [8.68, 3.69, 3.94], [1.77, 7.78, 3.59], [7.52, 6.68, 3.88], [2.71, 10.46, 5.97], [0.82, 7.7, 1.01], [0.57, 4.91, 0.84], [10.32, 5.93, 3.53], [2.76, 5.04, 2.89], [5.22, 10.11, 7.93], [0.77, 3.18, 3.24]]}}, "density": {"method": "The volume that VASP's r²SCAN+rVV10 gave after the learned potential's quench.", "known_error": "It was 4% from the measured density (root mean square) in 45 oxide glasses and dense films.", "g_per_cm3": 6.66}, "thermal_conductivity": {"method": "Calculated by the harmonic theory of Allen and Feldman, in r²SCAN+rVV10 without spin, by our plane-wave PAW DFT code. That relaxed the cell's atoms again at its volume, to 0.003 eV/Å, and found its force constants by perturbation theory, at 500 eV and Γ. They were interpolated to 4×4×4 wavevectors, with the long-ranged forces of the Born charges. A mode's diffusivity sums its couplings to the others by the heat flux, and we gave that sum's delta function a Gaussian's standard deviation of 0.96 meV, which is four spacings of the lower half of the modes. The modes have Bose–Einstein statistics, and the structure is frozen at every temperature. Anharmonicity, the long free paths of sound waves, any electrons' heat and a film's interfaces are left out.", "known_error": "It usually reads low, and it failed its check on films. For about 55 bulk oxide glasses at room temperature, it gave a median 0.8 of the measured value, and 0.65 to 1.1 for eight in ten. About a quarter of those were measured as diffusivities, which we multiplied by our own heat capacities. For 19 oxide and nitride films the median was 0.8 too, but that range was 0.5 to 1.6, and it predicted the changes between one laboratory's films no better than assuming none. In–Zn and In–Ga–Zn oxides read 0.45 to 0.75, and no oxide of Hf or Zr could be checked. Other temperatures are nearly unchecked, and the cold values can be much lower still, as Si₃N₄'s was at 100 K.", "at_300_k_w_per_m_k": 0.849, "along_x_y_and_z_at_300_k_w_per_m_k": [0.818, 0.887, 0.843], "by_temperature_w_per_m_k": {"100 K": 0.477, "150 K": 0.63, "200 K": 0.734, "250 K": 0.803, "300 K": 0.849, "400 K": 0.904, "500 K": 0.933, "600 K": 0.95}}, "dielectric_response": {"method": "Perturbation theory in r²SCAN+rVV10 by our DFT code, on a shifted 2×2×2 mesh, with the ions' part from the harmonic modes at Γ. One soft mode can dominate that part in a cell.", "known_error": "These weren't themselves checked against measurements. In 356 oxide cells both constants were a median 2% above those of a method in VASP, whose static constant erred by about 25% against measured oxides. That one was 1.6 to 1.8 times too high for five of nine films with much La or Zr, and only 0.4 to 0.6 of the four highest measured constants, those of Nb₂O₅, SrTa₂O₆, LaLuO₃ and a bismuth borate.", "electronic_dielectric_constant": 4.61, "static_dielectric_constant": 15.6, "mean_born_charges_e": {"In": 3.25, "O": -2.16, "Zn": 2.15}}, "run_times": ["r²SCAN+rVV10 relaxation, perturbation theory with a field and Allen–Feldman sums in our DFT code (100 atoms): 689 s on 16 vCPUs (AMD EPYC)."]}